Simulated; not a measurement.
{"material": "amorphous AlN on 3C-SiC", "family": "amorphous insulators on silicon, germanium and other cubic channels", "design": {"channel": "3C-SiC", "host": "Al", "guest": null, "share": 0.4, "nitrogen": 1}, "what": "one periodic stack of amorphous AlN and 3C-SiC(001), with two interfaces", "formula": "Al62C60N74O2Si70", "method": "A stack is periodic, with two abrupt interfaces on 3C-SiC(001), and has no native oxide, interlayer, hydrogen or fixed charge. Both of the channel's faces end in Si. The insulator has just enough extra anions to take the electrons of the faces' cut bonds. The insulator was melted and quenched between the faces by the learned potential PET-MAD, with every mass set to 25 u, under restraints that keep the channel whole, its back bonds free of anions, the anions apart and the film unpolarised. Then r²SCAN relaxed it for up to about eight steps at one k-point, with the channel's inner planes held, and lined up the two sides by the potentials at their atoms. The insulator's edges are medians over 6 cells of the glass alone, which PET-MAD quenched and r²SCAN relaxed. They are from PBE0 with 1/ε∞ of exact exchange, in one snapshot of PET-MAD's zero-point and 300 K vibrations. The channel's edges are HSE06's at r²SCAN's lattice, with the valence edge raised as spin–orbit coupling raises r²SCAN's. The code is our DFT code, but for the channel's lattice and spin–orbit shift and the glass's ε∞, which are VASP's.", "check_against_measurements": {"summary": "This method failed its check, against internal photoemission from one group on 12 channels and photoemission from seven groups on silicon. Between channels, a change in the insulator's conduction edge over the channel's valence edge was 0.68 eV off (root mean square), where 0.5 was allowed and predicting no change gives 0.70. A change of insulator was 0.69 eV off for electrons, against 0.64, and 0.87 for holes, against 0.92. Without silica, both were about twice as far off as predicting no change. Against internal photoemission, the conduction edges of insulators other than silica lay 0.5 eV too low on silicon, on average, and 0.5 eV too high on germanium. Barriers for holes were 0.7 eV too high on average, and Al₂O₃'s and HfO₂'s on silicon 0.9 to 2.3 eV too high. Nine of the alloy channels weren't compared, SiGe among them. The channel's gap, which the barrier for electrons subtracts, is unchecked, as are the density, the permittivity and the bonds.", "properties": {}}, "caveats": ["The potential feels no long-range field, and it sets where the ions near the interface end up, and so the interface's dipole. Melting eight pairs again in r²SCAN moved their mean barriers by up to 0.7 eV, and the standard errors leave that out.", "A stack has a gap if r²SCAN gives it over 0.3 eV at its one k-point. The others are averaged in, and the mean is unsound if they are the majority.", "By our own rule, a cell is partly crystallised if its cations' strongest Bragg peak is over half a perfect crystal's. Glassy ones have 0.15 to 0.4 of it, and some lie between.", "The hybrid's gaps of these glasses can miss those of real films by about 2 eV either way. Silica's is 9.9 eV against a measured 8.9 (Afanas'ev and Stesmans, 2000)."], "this_stack": {"electron_barrier_ev": 1.756, "hole_barrier_ev": -0.339, "r2scan_gap_at_one_k_point_ev": 1.273}, "mean_of_all_stacks": {"electron_barrier_ev": 1.843, "hole_barrier_ev": -0.426, "percent_with_a_gap": 70.0}, "partly_crystallised": false, "strongest_bragg_peak_of_the_cations": 0.222, "mean_atom_of_the_channel_faces": {"bonds_to_insulator_anions": 2.0, "bonds_to_insulator_cations": 0.0, "bonds_along_the_face": 0.0, "share_with_under_four_bonds": 0.0}, "largest_force_left_ev_angstrom": 0.032, "quench_ps": 13.8, "structure_from_learned_potential": {"lattice_angstrom": [[8.708, 4.354, 0.0], [-4.354, 8.708, 0.0], [0.0, 0.0, 31.899]], "sites_fractional": [["Si", 0.0015, 0.0038, 0.4102], ["Si", 0.2948, 0.1027, 0.4088], ["Si", 0.1987, 0.4022, 0.409], ["Si", 0.4952, 0.5013, 0.4099], ["Si", 0.4041, 0.8032, 0.4077], ["Si", 0.6968, 0.8989, 0.411], ["Si", 0.5984, 0.1988, 0.4111], ["Si", 0.9076, 0.3037, 0.4108], ["Si", 0.7982, 0.6028, 0.4069], ["Si", 0.0992, 0.7016, 0.4069], ["C", 0.2476, 0.2516, 0.3747], ["C", 0.3497, 0.952, 0.3754], ["C", 0.4497, 0.6506, 0.3753], ["C", 0.5519, 0.3498, 0.3768], ["C", 0.6513, 0.0501, 0.3772], ["C", 0.7496, 0.7538, 0.3752], ["C", 0.8496, 0.4499, 0.3756], ["C", 0.9486, 0.152, 0.3763], ["C", 0.0487, 0.8532, 0.3756], ["C", 0.1499, 0.5522, 0.3747], ["Si", 0.0994, 0.2001, 0.3411], ["Si", 0.2002, 0.9012, 0.3408], ["Si", 0.3002, 0.6002, 0.3406], ["Si", 0.3998, 0.3002, 0.3415], ["Si", 0.5006, 0.0008, 0.3413], ["Si", 0.5997, 0.7005, 0.3408], ["Si", 0.6997, 0.3992, 0.3413], ["Si", 0.8, 0.101, 0.3417], ["Si", 0.8997, 0.8013, 0.3407], ["Si", 0.9997, 0.4999, 0.3408], ["C", 0.15, 0.05, 0.3071], ["C", 0.45, 0.15, 0.3071], ["C", 0.35, 0.45, 0.3071], ["C", 0.65, 0.55, 0.3071], ["C", 0.55, 0.85, 0.3071], ["C", 0.85, 0.95, 0.3071], ["C", 0.75, 0.25, 0.3071], ["C", 0.05, 0.35, 0.3071], ["C", 0.95, 0.65, 0.3071], ["C", 0.25, 0.75, 0.3071], ["Si", 0.0, 0.0, 0.273], ["Si", 0.3, 0.1, 0.273], ["Si", 0.2, 0.4, 0.273], ["Si", 0.5, 0.5, 0.273], ["Si", 0.4, 0.8, 0.273], ["Si", 0.7, 0.9, 0.273], ["Si", 0.6, 0.2, 0.273], ["Si", 0.9, 0.3, 0.273], ["Si", 0.8, 0.6, 0.273], ["Si", 0.1, 0.7, 0.273], ["C", 0.25, 0.25, 0.2389], ["C", 0.35, 0.95, 0.2389], ["C", 0.45, 0.65, 0.2389], ["C", 0.55, 0.35, 0.2389], ["C", 0.65, 0.05, 0.2389], ["C", 0.75, 0.75, 0.2389], ["C", 0.85, 0.45, 0.2389], ["C", 0.95, 0.15, 0.2389], ["C", 0.05, 0.85, 0.2389], ["C", 0.15, 0.55, 0.2389], ["Si", 0.1, 0.2, 0.2047], ["Si", 0.2, 0.9, 0.2047], ["Si", 0.3, 0.6, 0.2047], ["Si", 0.4, 0.3, 0.2047], ["Si", 0.5, 1.0, 0.2047], ["Si", 0.6, 0.7, 0.2047], ["Si", 0.7, 0.4, 0.2047], ["Si", 0.8, 0.1, 0.2047], ["Si", 0.9, 0.8, 0.2047], ["Si", 1.0, 0.5, 0.2047], ["C", 0.15, 0.05, 0.1706], ["C", 0.45, 0.15, 0.1706], ["C", 0.35, 0.45, 0.1706], ["C", 0.65, 0.55, 0.1706], ["C", 0.55, 0.85, 0.1706], ["C", 0.85, 0.95, 0.1706], ["C", 0.75, 0.25, 0.1706], ["C", 0.05, 0.35, 0.1706], ["C", 0.95, 0.65, 0.1706], ["C", 0.25, 0.75, 0.1706], ["Si", 0.0, 0.0, 0.1365], ["Si", 0.3, 0.1, 0.1365], ["Si", 0.2, 0.4, 0.1365], ["Si", 0.5, 0.5, 0.1365], ["Si", 0.4, 0.8, 0.1365], ["Si", 0.7, 0.9, 0.1365], ["Si", 0.6, 0.2, 0.1365], ["Si", 0.9, 0.3, 0.1365], ["Si", 0.8, 0.6, 0.1365], ["Si", 0.1, 0.7, 0.1365], ["C", 0.25, 0.25, 0.1024], ["C", 0.35, 0.95, 0.1024], ["C", 0.45, 0.65, 0.1024], ["C", 0.55, 0.35, 0.1024], ["C", 0.65, 0.05, 0.1024], ["C", 0.75, 0.75, 0.1024], ["C", 0.85, 0.45, 0.1024], ["C", 0.95, 0.15, 0.1024], ["C", 0.05, 0.85, 0.1024], ["C", 0.15, 0.55, 0.1024], ["Si", 0.1006, 0.1977, 0.0677], ["Si", 0.1999, 0.8984, 0.0678], ["Si", 0.2999, 0.5983, 0.0675], ["Si", 0.3998, 0.298, 0.0676], ["Si", 0.4993, 0.9998, 0.0676], ["Si", 0.5991, 0.7012, 0.0679], ["Si", 0.7002, 0.4002, 0.068], ["Si", 0.8009, 0.0989, 0.068], ["Si", 0.9013, 0.7993, 0.0679], ["Si", 0.0012, 0.4983, 0.0679], ["C", 0.1499, 0.0476, 0.0329], ["C", 0.4488, 0.148, 0.0325], ["C", 0.3497, 0.4463, 0.033], ["C", 0.6497, 0.5513, 0.0337], ["C", 0.5478, 0.8504, 0.0328], ["C", 0.8508, 0.949, 0.0331], ["C", 0.7513, 0.2487, 0.0336], ["C", 0.0514, 0.3481, 0.0327], ["C", 0.9532, 0.6481, 0.033], ["C", 0.2498, 0.749, 0.0332], ["Si", 0.0026, 0.9947, 0.9991], ["Si", 0.3006, 0.0958, 0.9971], ["Si", 0.2043, 0.3916, 0.9978], ["Si", 0.4986, 0.5017, 0.9992], ["Si", 0.399, 0.8003, 0.9975], ["Si", 0.6969, 0.8981, 0.9993], ["Si", 0.5984, 0.1999, 0.9993], ["Si", 0.9015, 0.2962, 0.0], ["Si", 0.7985, 0.6045, 0.0007], ["Si", 0.1041, 0.6975, 0.9986], ["N", 0.69, 0.631, 0.8337], ["Al", 0.6542, 0.9217, 0.5465], ["N", 0.7569, 0.2499, 0.4421], ["Al", 0.4698, 0.0271, 0.619], ["N", 0.0987, 0.6582, 0.5059], ["Al", 0.3178, 0.6057, 0.9283], ["N", 0.9895, 0.1691, 0.6052], ["Al", 0.2943, 0.545, 0.6433], ["N", 0.4061, 0.531, 0.8833], ["Al", 0.2099, 0.9055, 0.9254], ["N", 0.4209, 0.7522, 0.8107], ["Al", 0.5257, 0.8606, 0.7053], ["Al", 0.827, 0.5846, 0.6298], ["N", 0.6238, 0.0784, 0.5121], ["Al", 0.3972, 0.3187, 0.4759], ["Al", 0.6971, 0.4014, 0.9368], ["Al", 0.5746, 0.511, 0.8651], ["N", 0.6874, 0.3372, 0.7098], ["N", 0.15, 0.0513, 0.8897], ["Al", 0.0235, 0.7662, 0.6249], ["N", 0.6479, 0.5869, 0.5919], ["N", 0.4809, 0.8978, 0.5709], ["Al", 0.9842, 0.9903, 0.8608], ["N", 0.8532, 0.4477, 0.9694], ["Al", 0.7428, 0.9008, 0.6414], ["Al", 0.2831, 0.9289, 0.5653], ["N", 0.3409, 0.0152, 0.7991], ["Al", 0.9572, 0.0147, 0.5672], ["Al", 0.2798, 0.2629, 0.567], ["N", 0.1592, 0.6832, 0.6631], ["N", 0.8697, 0.9208, 0.7416], ["N", 0.7105, 0.397, 0.8826], ["Al", 0.1738, 0.834, 0.7013], ["N", 0.6538, 0.5572, 0.4388], ["N", 0.5481, 0.8455, 0.4389], ["Al", 0.4323, 0.0513, 0.4943], ["N", 0.2732, 0.9324, 0.5068], ["N", 0.2949, 0.0919, 0.5995], ["Al", 0.2068, 0.1142, 0.829], ["N", 0.9471, 0.6532, 0.437], ["Al", 0.4535, 0.5229, 0.5473], ["N", 0.9589, 0.12, 0.5158], ["Al", 0.5666, 0.6485, 0.7852], ["N", 0.3349, 0.2431, 0.7234], ["N", 0.4326, 0.6545, 0.5051], ["N", 0.2289, 0.7469, 0.8953], ["Al", 0.7991, 0.1521, 0.6159], ["Al", 0.6969, 0.9404, 0.7635], ["Al", 0.1182, 0.4091, 0.8452], ["Al", 0.4876, 0.923, 0.8223], ["Al", 0.0564, 0.5594, 0.6946], ["Al", 0.9285, 0.3039, 0.5486], ["Al", 0.8612, 0.3925, 0.7122], ["N", 0.8584, 0.4571, 0.5109], ["Al", 0.8309, 0.4982, 0.8498], ["N", 0.0967, 0.8995, 0.5875], ["Al", 0.4984, 0.7327, 0.6034], ["N", 0.9321, 0.4489, 0.658], ["Al", 0.049, 0.3472, 0.622], ["N", 0.9511, 0.4187, 0.8122], ["N", 0.1455, 0.0584, 0.4364], ["Al", 0.383, 0.2887, 0.666], ["N", 0.2072, 0.3575, 0.6531], ["N", 0.656, 0.0537, 0.9709], ["O", 0.3493, 0.8784, 0.7214], ["N", 0.1265, 0.7853, 0.757], ["Al", 0.0525, 0.5689, 0.7762], ["Al", 0.7973, 0.6084, 0.5498], ["N", 0.789, 0.07, 0.6679], ["N", 0.0494, 0.8464, 0.966], ["N", 0.0254, 0.0767, 0.8099], ["Al", 0.8224, 0.7402, 0.7186], ["N", 0.2122, 0.2917, 0.8092], ["N", 0.1548, 0.5468, 0.967], ["N", 0.5527, 0.3785, 0.5021], ["Al", 0.0005, 0.9017, 0.7822], ["N", 0.0502, 0.3683, 0.4393], ["Al", 0.5468, 0.4522, 0.7167], ["N", 0.5328, 0.1885, 0.645], ["Al", 0.9077, 0.7783, 0.4814], ["N", 0.1647, 0.4729, 0.737], ["Al", 0.0664, 0.7012, 0.863], ["N", 0.441, 0.6467, 0.9712], ["Al", 0.1183, 0.2043, 0.9255], ["Al", 0.5777, 0.3901, 0.6173], ["Al", 0.1549, 0.3027, 0.7094], ["Al", 0.1309, 0.0505, 0.6267], ["Al", 0.7965, 0.0992, 0.4824], ["Al", 0.1503, 0.0887, 0.4936], ["Al", 0.7103, 0.4123, 0.4763], ["N", 0.7565, 0.7512, 0.9717], ["Al", 0.594, 0.2575, 0.5447], ["Al", 0.5879, 0.7051, 0.4788], ["N", 0.9295, 0.6308, 0.8978], ["N", 0.7425, 0.293, 0.5807], ["Al", 0.1213, 0.5807, 0.5617], ["N", 0.0981, 0.9884, 0.679], ["N", 0.1593, 0.5872, 0.827], ["N", 0.1089, 0.3845, 0.5651], ["N", 0.9498, 0.6323, 0.5859], ["Al", 0.0091, 0.5112, 0.4783], ["N", 0.8408, 0.9373, 0.8983], ["N", 0.3278, 0.6183, 0.5888], ["Al", 0.771, 0.8101, 0.8463], ["N", 0.0699, 0.3572, 0.8984], ["Al", 0.2696, 0.7423, 0.4933], ["N", 0.4653, 0.4712, 0.6638], ["N", 0.6668, 0.941, 0.8201], ["N", 0.5469, 0.8622, 0.6484], ["O", 0.2511, 0.7511, 0.4333], ["Al", 0.0036, 0.4929, 0.9303], ["Al", 0.9398, 0.0573, 0.7039], ["N", 0.4483, 0.3491, 0.5757], ["N", 0.9827, 0.2376, 0.7278], ["Al", 0.6454, 0.1636, 0.6927], ["Al", 0.398, 0.0865, 0.7469], ["N", 0.347, 0.4461, 0.4359], ["N", 0.9112, 0.5803, 0.7337], ["N", 0.5709, 0.0361, 0.7309], ["N", 0.9501, 0.1479, 0.9654], ["N", 0.5595, 0.3534, 0.9719], ["N", 0.8517, 0.9471, 0.4438], ["N", 0.6373, 0.7526, 0.7395], ["N", 0.4756, 0.4922, 0.768], ["N", 0.781, 0.9709, 0.5868], ["Al", 0.0118, 0.2543, 0.7865], ["Al", 0.3213, 0.6522, 0.849], ["Al", 0.7995, 0.068, 0.9357], ["Al", 0.3126, 0.3954, 0.768], ["N", 0.2979, 0.2035, 0.5103], ["Al", 0.2941, 0.8315, 0.7754], ["N", 0.4441, 0.1522, 0.4396], ["N", 0.2414, 0.2406, 0.9695], ["N", 0.8488, 0.7531, 0.6586], ["Al", 0.8887, 0.7843, 0.9313], ["N", 0.7446, 0.7595, 0.5127], ["N", 0.9581, 0.8196, 0.8328], ["N", 0.3378, 0.9441, 0.9683]]}, "structure_after_r2scan": {"lattice_angstrom": [[8.708, 4.354, 0.0], [-4.354, 8.708, 0.0], [0.0, 0.0, 31.899]], "sites_fractional": [["Si", 0.0024, 0.0031, 0.4106], ["Si", 0.2954, 0.1016, 0.4094], ["Si", 0.1988, 0.4018, 0.4096], ["Si", 0.4957, 0.5004, 0.4104], ["Si", 0.4049, 0.8022, 0.4082], ["Si", 0.6967, 0.898, 0.4112], ["Si", 0.5989, 0.1983, 0.4115], ["Si", 0.908, 0.3031, 0.4111], ["Si", 0.7986, 0.6023, 0.4072], ["Si", 0.0999, 0.7012, 0.4075], ["C", 0.2477, 0.2508, 0.3752], ["C", 0.3503, 0.9511, 0.3758], ["C", 0.4499, 0.6499, 0.3756], ["C", 0.5523, 0.3494, 0.377], ["C", 0.6515, 0.0499, 0.3774], ["C", 0.7501, 0.7531, 0.3753], ["C", 0.8497, 0.4495, 0.3758], ["C", 0.9489, 0.1512, 0.3765], ["C", 0.0491, 0.8523, 0.3759], ["C", 0.1503, 0.5522, 0.3751], ["Si", 0.0996, 0.1998, 0.3414], ["Si", 0.2005, 0.9009, 0.3412], ["Si", 0.3003, 0.6002, 0.341], ["Si", 0.3997, 0.3001, 0.3419], ["Si", 0.5007, 0.0007, 0.3417], ["Si", 0.5998, 0.7004, 0.3411], ["Si", 0.6999, 0.3991, 0.3416], ["Si", 0.8001, 0.101, 0.3419], ["Si", 0.9001, 0.8011, 0.341], ["Si", 0.9999, 0.5, 0.3412], ["C", 0.15, 0.05, 0.3071], ["C", 0.45, 0.15, 0.3071], ["C", 0.35, 0.45, 0.3071], ["C", 0.65, 0.55, 0.3071], ["C", 0.55, 0.85, 0.3071], ["C", 0.85, 0.95, 0.3071], ["C", 0.75, 0.25, 0.3071], ["C", 0.05, 0.35, 0.3071], ["C", 0.95, 0.65, 0.3071], ["C", 0.25, 0.75, 0.3071], ["Si", 0.0, 0.0, 0.273], ["Si", 0.3, 0.1, 0.273], ["Si", 0.2, 0.4, 0.273], ["Si", 0.5, 0.5, 0.273], ["Si", 0.4, 0.8, 0.273], ["Si", 0.7, 0.9, 0.273], ["Si", 0.6, 0.2, 0.273], ["Si", 0.9, 0.3, 0.273], ["Si", 0.8, 0.6, 0.273], ["Si", 0.1, 0.7, 0.273], ["C", 0.25, 0.25, 0.2389], ["C", 0.35, 0.95, 0.2389], ["C", 0.45, 0.65, 0.2389], ["C", 0.55, 0.35, 0.2389], ["C", 0.65, 0.05, 0.2389], ["C", 0.75, 0.75, 0.2389], ["C", 0.85, 0.45, 0.2389], ["C", 0.95, 0.15, 0.2389], ["C", 0.05, 0.85, 0.2389], ["C", 0.15, 0.55, 0.2389], ["Si", 0.1, 0.2, 0.2047], ["Si", 0.2, 0.9, 0.2047], ["Si", 0.3, 0.6, 0.2047], ["Si", 0.4, 0.3, 0.2047], ["Si", 0.5, 1.0, 0.2047], ["Si", 0.6, 0.7, 0.2047], ["Si", 0.7, 0.4, 0.2047], ["Si", 0.8, 0.1, 0.2047], ["Si", 0.9, 0.8, 0.2047], ["Si", 1.0, 0.5, 0.2047], ["C", 0.15, 0.05, 0.1706], ["C", 0.45, 0.15, 0.1706], ["C", 0.35, 0.45, 0.1706], ["C", 0.65, 0.55, 0.1706], ["C", 0.55, 0.85, 0.1706], ["C", 0.85, 0.95, 0.1706], ["C", 0.75, 0.25, 0.1706], ["C", 0.05, 0.35, 0.1706], ["C", 0.95, 0.65, 0.1706], ["C", 0.25, 0.75, 0.1706], ["Si", 0.0, 0.0, 0.1365], ["Si", 0.3, 0.1, 0.1365], ["Si", 0.2, 0.4, 0.1365], ["Si", 0.5, 0.5, 0.1365], ["Si", 0.4, 0.8, 0.1365], ["Si", 0.7, 0.9, 0.1365], ["Si", 0.6, 0.2, 0.1365], ["Si", 0.9, 0.3, 0.1365], ["Si", 0.8, 0.6, 0.1365], ["Si", 0.1, 0.7, 0.1365], ["C", 0.25, 0.25, 0.1024], ["C", 0.35, 0.95, 0.1024], ["C", 0.45, 0.65, 0.1024], ["C", 0.55, 0.35, 0.1024], ["C", 0.65, 0.05, 0.1024], ["C", 0.75, 0.75, 0.1024], ["C", 0.85, 0.45, 0.1024], ["C", 0.95, 0.15, 0.1024], ["C", 0.05, 0.85, 0.1024], ["C", 0.15, 0.55, 0.1024], ["Si", 0.1004, 0.1984, 0.0678], ["Si", 0.1996, 0.8991, 0.0678], ["Si", 0.2997, 0.5989, 0.0676], ["Si", 0.3998, 0.2984, 0.0677], ["Si", 0.4995, 0.0, 0.0676], ["Si", 0.5992, 0.7013, 0.0679], ["Si", 0.7001, 0.4002, 0.068], ["Si", 0.8007, 0.0992, 0.0681], ["Si", 0.9011, 0.7997, 0.0679], ["Si", 0.001, 0.4988, 0.068], ["C", 0.1495, 0.0483, 0.0334], ["C", 0.449, 0.1485, 0.0332], ["C", 0.3495, 0.4469, 0.0336], ["C", 0.6496, 0.5515, 0.0342], ["C", 0.5479, 0.8505, 0.0333], ["C", 0.8504, 0.9494, 0.0335], ["C", 0.751, 0.249, 0.034], ["C", 0.0509, 0.3489, 0.0332], ["C", 0.953, 0.6484, 0.0335], ["C", 0.2496, 0.7497, 0.0338], ["Si", 0.0019, 0.9958, 0.9997], ["Si", 0.3008, 0.0966, 0.9979], ["Si", 0.204, 0.3923, 0.9985], ["Si", 0.4981, 0.5021, 0.9999], ["Si", 0.3987, 0.8007, 0.9982], ["Si", 0.6968, 0.8981, 0.9997], ["Si", 0.5982, 0.1999, 0.9998], ["Si", 0.9012, 0.2967, 0.0007], ["Si", 0.7983, 0.6049, 0.0013], ["Si", 0.104, 0.6985, 0.9994], ["N", 0.691, 0.6326, 0.8353], ["Al", 0.655, 0.9221, 0.5481], ["N", 0.758, 0.2488, 0.4423], ["Al", 0.4708, 0.0291, 0.6205], ["N", 0.1014, 0.6554, 0.5067], ["Al", 0.3175, 0.6057, 0.9289], ["N", 0.9914, 0.1695, 0.6062], ["Al", 0.296, 0.546, 0.645], ["N", 0.4073, 0.5307, 0.8843], ["Al", 0.2094, 0.9058, 0.9266], ["N", 0.4226, 0.7553, 0.8125], ["Al", 0.5274, 0.865, 0.7071], ["Al", 0.8294, 0.5867, 0.6312], ["N", 0.6245, 0.0776, 0.513], ["Al", 0.3989, 0.3165, 0.4762], ["Al", 0.6962, 0.4038, 0.9375], ["Al", 0.5734, 0.5092, 0.8642], ["N", 0.6886, 0.3398, 0.7121], ["N", 0.1501, 0.0515, 0.8914], ["Al", 0.0254, 0.7666, 0.6264], ["N", 0.6505, 0.5884, 0.5938], ["N", 0.482, 0.8989, 0.5726], ["Al", 0.9851, 0.992, 0.8619], ["N", 0.8526, 0.4485, 0.9704], ["Al", 0.7441, 0.9028, 0.643], ["Al", 0.2838, 0.9286, 0.5668], ["N", 0.3421, 0.0173, 0.8008], ["Al", 0.9589, 0.0138, 0.5687], ["Al", 0.2818, 0.2623, 0.5679], ["N", 0.1611, 0.6857, 0.6648], ["N", 0.8712, 0.9224, 0.7428], ["N", 0.7094, 0.3974, 0.8833], ["Al", 0.1752, 0.8367, 0.7031], ["N", 0.655, 0.5563, 0.4393], ["N", 0.5492, 0.8431, 0.4391], ["Al", 0.4328, 0.0512, 0.4957], ["N", 0.2742, 0.9316, 0.508], ["N", 0.2963, 0.0922, 0.6002], ["Al", 0.2081, 0.1168, 0.8302], ["N", 0.947, 0.6536, 0.4375], ["Al", 0.4522, 0.5252, 0.5494], ["N", 0.9608, 0.1162, 0.5167], ["Al", 0.5676, 0.6519, 0.7864], ["N", 0.3351, 0.2447, 0.7257], ["N", 0.4329, 0.6523, 0.5059], ["N", 0.2294, 0.7472, 0.8969], ["Al", 0.802, 0.1522, 0.6169], ["Al", 0.6987, 0.9419, 0.7648], ["Al", 0.1179, 0.4118, 0.8463], ["Al", 0.4894, 0.9266, 0.824], ["Al", 0.0584, 0.5617, 0.6963], ["Al", 0.93, 0.3024, 0.5504], ["Al", 0.8628, 0.395, 0.7137], ["N", 0.8586, 0.4565, 0.5117], ["Al", 0.8321, 0.5008, 0.8511], ["N", 0.0984, 0.9, 0.5893], ["Al", 0.5017, 0.7339, 0.6053], ["N", 0.9346, 0.4512, 0.6594], ["Al", 0.0512, 0.3475, 0.624], ["N", 0.9515, 0.4206, 0.8138], ["N", 0.1466, 0.0563, 0.437], ["Al", 0.3835, 0.2908, 0.669], ["N", 0.2094, 0.3578, 0.6549], ["N", 0.6562, 0.0538, 0.9716], ["O", 0.3508, 0.8853, 0.7236], ["N", 0.1282, 0.7876, 0.7588], ["Al", 0.0538, 0.5719, 0.7774], ["Al", 0.7986, 0.6077, 0.5512], ["N", 0.7905, 0.0725, 0.6692], ["N", 0.0494, 0.8475, 0.9673], ["N", 0.0269, 0.0787, 0.8115], ["Al", 0.824, 0.742, 0.7199], ["N", 0.2126, 0.2942, 0.8112], ["N", 0.1543, 0.5478, 0.9683], ["N", 0.5543, 0.3759, 0.502], ["Al", 0.0016, 0.904, 0.7835], ["N", 0.0499, 0.3683, 0.4396], ["Al", 0.5476, 0.4537, 0.719], ["N", 0.5314, 0.1914, 0.6469], ["Al", 0.9033, 0.7803, 0.4811], ["N", 0.167, 0.4754, 0.7386], ["Al", 0.0672, 0.7026, 0.8644], ["N", 0.4403, 0.647, 0.9722], ["Al", 0.1197, 0.2053, 0.9261], ["Al", 0.5771, 0.3875, 0.6192], ["Al", 0.1558, 0.3056, 0.7112], ["Al", 0.1327, 0.0516, 0.628], ["Al", 0.7975, 0.0979, 0.4833], ["Al", 0.1513, 0.0864, 0.4947], ["Al", 0.7118, 0.4108, 0.4768], ["N", 0.7567, 0.7511, 0.9724], ["Al", 0.5957, 0.2583, 0.5455], ["Al", 0.588, 0.7029, 0.4796], ["N", 0.93, 0.6316, 0.8992], ["N", 0.7437, 0.2922, 0.5817], ["Al", 0.1222, 0.5794, 0.5628], ["N", 0.1006, 0.9916, 0.6807], ["N", 0.16, 0.5898, 0.8284], ["N", 0.1102, 0.3839, 0.5667], ["N", 0.9515, 0.6335, 0.587], ["Al", 0.0092, 0.511, 0.4791], ["N", 0.8425, 0.9392, 0.8998], ["N", 0.329, 0.6203, 0.5904], ["Al", 0.7716, 0.8108, 0.8469], ["N", 0.0713, 0.3591, 0.8998], ["Al", 0.2706, 0.7416, 0.4947], ["N", 0.4665, 0.4725, 0.6658], ["N", 0.6686, 0.9434, 0.8215], ["N", 0.5481, 0.8647, 0.6501], ["O", 0.2515, 0.7509, 0.4339], ["Al", 0.0041, 0.494, 0.9314], ["Al", 0.9412, 0.06, 0.7055], ["N", 0.4495, 0.3502, 0.5762], ["N", 0.9843, 0.2399, 0.7294], ["Al", 0.6473, 0.1666, 0.6943], ["Al", 0.3985, 0.0859, 0.748], ["N", 0.3476, 0.4446, 0.4363], ["N", 0.913, 0.5826, 0.7351], ["N", 0.573, 0.0391, 0.7326], ["N", 0.9495, 0.1488, 0.9667], ["N", 0.5595, 0.3542, 0.9728], ["N", 0.8522, 0.9459, 0.4441], ["N", 0.6386, 0.7558, 0.7409], ["N", 0.4776, 0.4928, 0.7708], ["N", 0.7825, 0.9712, 0.5883], ["Al", 0.0134, 0.2567, 0.7881], ["Al", 0.3223, 0.6534, 0.85], ["Al", 0.7987, 0.0719, 0.9358], ["Al", 0.3131, 0.3962, 0.7697], ["N", 0.2978, 0.2035, 0.5107], ["Al", 0.2946, 0.8357, 0.7775], ["N", 0.4448, 0.1513, 0.4401], ["N", 0.2416, 0.2416, 0.9706], ["N", 0.851, 0.7554, 0.6599], ["Al", 0.8897, 0.7859, 0.9321], ["N", 0.7441, 0.7587, 0.5135], ["N", 0.9593, 0.8215, 0.8343], ["N", 0.3377, 0.9448, 0.9695]]}, "definitions": "The barrier for holes is the channel's valence edge less the insulator's, and that for electrons is the insulator's conduction edge less the channel's. By our own rule, the glass's valence edge passes over one filled level for every 20 anions, which in oxides usually puts it 0.2 to 0.7 eV under the highest, and with nitrogen can put it further. Its conduction edge passes over up to as many empty levels that are spread over fewer than ten atoms.", "run_times": ["r²SCAN and HSE06 on the channel's crystal in our DFT code (8 atoms): 9 s on 16 vCPUs (AMD EPYC).", "melt, quench and vibrations of the glass with PET-MAD, 6 runs (142 atoms): 3,089 to 3,964 s each on 4 vCPUs (AMD EPYC).", "r²SCAN relaxation of the glass in our DFT code, 6 runs (142 atoms): 77 to 174 s each on 16 vCPUs (AMD EPYC, Intel Xeon).", "levels of the glass in our DFT code, once with HSE06 and twice with dielectric-dependent PBE0, 6 runs (142 atoms): 147 to 551 s each on 16 vCPUs (AMD EPYC, Intel Xeon).", "melt and quench of the insulator on the channel with PET-MAD, 10 runs (268 atoms): 891 to 1,949 s each on 16 vCPUs (AMD EPYC, Intel Xeon).", "r²SCAN relaxation of the stack in our DFT code, 10 runs (268 atoms): 69 to 208 s each on 16 vCPUs (AMD EPYC, Intel Xeon)."]}